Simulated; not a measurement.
{"formula": "Na2WF6", "space_group": "P4_2/mnm", "property": "Bader charges", "method": {"name": "r²SCAN+U (U = 3 eV on W), with Bader's analysis of the density", "program": "our DFT code", "known_error": "In our tests on over 100 crystals, our DFT code's and VASP's mean charges of an element differed by 0.01 e in the median, and by about 0.3 e at most, in perchlorates, where our DFT code's match a calculation with all the electrons."}, "notes": ["A Bader charge is not an oxidation state: in a salt it's usually smaller, and in an alloy it also counts how the atoms share the space.", "Our own script averages the atoms' charges, and gives any maximum of the density on a bond between two like atoms of a non-metal or metalloid to those atoms.", "The values leave out spin–orbit coupling.", "The remaining notes are on the crystal's structure and ground state.", "The gap in r²SCAN+U may be too narrow, but a U on Mo or W can also open a gap in a crystal that is really a metal.", "The magnetic orders were compared without spin–orbit coupling, which is strong on W, and can change which is lowest.", "r²SCAN+U can choose the wrong magnetic order, or give one to a crystal that really has none."], "caution": "The crystal's structure or ground state is in some doubt; see the notes after the results.", "values": {"mean_charges_e": {"Na": 0.91, "W": 2.75, "F": -0.76}, "mean_basin_volumes_Å3": {"Na": 8.2, "W": 11.6, "F": 16.5}}, "structure": {"cell": {"a": 4.969, "c": 10.298}, "sites": [["Na", "4e", 0, 0, 0.3353], ["W", "2a", 0, 0, 0], ["F", "4f", 0.2791, 0.2791, 0], ["F", "8j", 0.3187, 0.3187, 0.3514]], "relaxed_in": "r²SCAN+U (U = 3 eV on W)", "starting_structure": "a calculated one from the Alexandria database"}, "ground_state": {"method": "r²SCAN+U", "program": "our DFT code", "energy_above_hull_meV_per_atom": 0, "magnetic_order": "ferromagnetic", "kind_of_order_is_decided_in_this_method": false}, "notes_on_the_results": {"notes": ["The remaining notes are on the crystal's structure and ground state.", "The lowest calculated mixture of competing phases rests on the fitted energy of W, with which that metal's compounds are usually off by 0.1 eV for each of its atoms, and seldom by over 0.3. Alloys and other metal-rich compounds of W are left out in r²SCAN+U, and one of them might lower the mixture.", "The magnetic order is undecided, since the lowest states are too close to rank with confidence."]}, "run_times": {"this_property": ["Our DFT code, r²SCAN+U single point with Bader charges (18 atoms, 144 k-points, spin-polarised): 31 s on 4 vCPUs (AMD EPYC)."]}}